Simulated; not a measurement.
{"material": "amorphous Zr₆₁Ta₃₉ oxide", "family": "amorphous high-κ oxides", "design": {"base": "Zr", "second": "Ta", "second_percent": 39, "third": null, "third_percent": 0, "fourth": null, "fourth_percent": 0, "nitrogen": 0}, "nominal_atomic_percent": {"O": 68.7, "Ta": 12.21, "Zr": 19.09}, "method": "One cell of this glass, which learned potentials quenched from the melt and DFT then relaxed. One cell's values scatter about the glass's. Springs kept the hot anions from pairing. So fast a quench leaves more disorder than a real glass has, and the composition may really crystallise or unmix. VASP then calculated the cells in r²SCAN+rVV10 at one k-point, without spin. A cell counts as relaxed if no force is over 0.15 eV/Å. A learned potential proposes how the ions follow a strain or a field, and directions in which it slides are pinned. That can leave one cell's modulus a fifth too high. The moduli are Voigt's averages, an upper bound. Neighbours are counted within 1.32 times the cation's usual distance to its three nearest anions, and their means are over the cations. The mean bond length averages each kind of bond's median. The formation energy is from the elements' crystals and molecules, whose runs had their own cutoff and k-meshes, with no correction. The electrons' responses are plain r²SCAN's. The spectrum is of independent electrons on a finer mesh, with the empty bands raised by HSE06's shift. Tauc's line is fitted where α is 30,000 to 200,000 per cm, and no gap is given where it ends well below the cells' lowest transitions. The index is at 633 nm, from ε∞ in a finite field, with that spectrum's dispersion.", "check_against_measurements": {"summary": "Against measurements on dense films and bulk glasses of oxides and oxynitrides, this method's mean error, and its root-mean-square error in a change, were: density 1% low and 5% (45 cases); Young's modulus 18% low and 21% (29 cases); index 1% high and 3% (34 cases); dielectric constant κ 3% low and 37% (76 cases); Tauc gap 13% low and 23% (31 cases, and 1 with no value). Over amorphous materials of all sorts, they were 1% high and 2% for 50 bond lengths, and 1% high and 13% for 53 coordination numbers. No formation energy or thermal conductivity was compared.", "properties": {"density": {"bar": "met", "least_change_taken_as_resolved": "12%"}, "Young's modulus": {"bar": "missed, with an error in a change of 21% (23% among films), against a bar of 11% and 64% for predicting no change", "least_change_taken_as_resolved": "26%"}, "refractive index": {"bar": "missed, with an error in a change of 4.1% among films, against a bar of 3.5% and 19% for predicting no change", "least_change_taken_as_resolved": "7%"}, "dielectric constant κ": {"bar": "missed, with an error in a change of 37% (45% among films), against a bar of 15% and 90% for predicting no change", "least_change_taken_as_resolved": "57%"}, "Tauc gap": {"bar": "missed, with an error in a change of 23%, against a bar of 9% and 39% for predicting no change", "least_change_taken_as_resolved": "26%"}, "mean bond length": {"bar": "missed, with an error in a change of 2.7% among films, against a bar of 2% and 22% for predicting no change", "least_change_taken_as_resolved": "4%"}, "mean coordination number": {"bar": "missed, with an error in a change of 13% (15% among films), against a bar of 10% and 69% for predicting no change", "least_change_taken_as_resolved": "17%"}}}, "known_limit": "In the comparison with measurements, five of nine films with much La or Zr had a calculated κ of 1.6 to 1.8 times the measured one, though two of LaLuO₃ had a third too little. So a rise in κ that comes from adding either may not be real.", "atoms_in_the_cell": {"O": 68, "Ta": 12, "Zr": 19}, "density_g_per_cm3": 6.67, "youngs_modulus_gpa": 118.757, "mean_coordination": 6.323, "mean_bond_length_angstrom": 2.084, "formation_energy_ev_per_atom": -3.394, "static_dielectric_constant": 22.261, "refractive_index": 2.188, "tauc_gap_ev": 4.683, "bulk_modulus_gpa": 103.684, "shear_modulus_gpa": 45.358, "electronic_dielectric_constant": 4.605, "hse06_gap_between_levels_at_gamma_ev": 4.725, "failures": [], "structure_from_the_learned_potential": {"cubic_cell_side_angstrom": 10.846, "positions_angstrom": {"O": [[4.488, 2.979, 0.69], [6.647, 9.776, 10.746], [0.151, 6.688, 1.476], [5.577, 7.377, 10.169], [9.48, 10.665, 9.963], [2.006, 8.349, 7.745], [4.605, 1.431, 5.096], [4.817, 8.221, 7.691], [7.005, 1.464, 5.618], [6.296, 10.377, 8.182], [10.395, 5.315, 9.69], [8.073, 6.869, 10.593], [7.877, 6.145, 2.324], [7.189, 4.22, 0.741], [5.428, 10.083, 5.84], [3.797, 5.798, 3.214], [1.248, 10.231, 9.606], [5.849, 7.424, 1.976], [10.53, 8.053, 9.937], [6.13, 4.726, 9.471], [5.047, 4.32, 6.598], [1.418, 3.82, 9.885], [10.589, 9.963, 4.006], [0.828, 4.024, 7.148], [4.58, 0.957, 10.1], [6.086, 9.441, 3.427], [3.7, 10.571, 8.059], [2.443, 10.788, 5.769], [9.578, 4.099, 4.094], [3.432, 5.563, 8.537], [6.277, 6.908, 4.898], [9.91, 1.331, 1.56], [3.206, 5.785, 5.676], [7.961, 2.701, 2.9], [5.598, 1.08, 2.571], [3.156, 8.354, 10.137], [3.607, 2.394, 7.886], [2.003, 1.252, 0.268], [4.198, 9.869, 0.906], [3.264, 10.725, 3.127], [8.02, 8.881, 5.477], [2.378, 7.976, 2.262], [1.252, 8.105, 5.273], [10.518, 10.014, 7.02], [0.614, 1.687, 8.785], [2.011, 6.383, 10.722], [9.812, 2.57, 10.293], [4.549, 5.503, 0.67], [5.426, 3.976, 3.319], [7.318, 6.445, 7.516], [7.288, 4.257, 5.493], [8.918, 4.309, 8.074], [7.428, 1.734, 0.19], [0.809, 5.335, 4.106], [2.03, 4.416, 1.709], [3.783, 8.254, 4.547], [8.117, 0.321, 3.614], [8.625, 9.057, 1.907], [0.862, 1.754, 4.064], [3.236, 2.432, 2.815], [0.246, 10.029, 1.173], [10.285, 7.409, 7.319], [9.677, 2.436, 5.929], [2.524, 3.073, 5.387], [8.186, 8.551, 8.571], [9.411, 7.299, 4.096], [6.407, 2.419, 8.194], [10.016, 4.268, 1.378]], "Ta": [[6.592, 6.141, 0.691], [2.687, 1.239, 4.444], [0.805, 4.993, 0.441], [0.406, 8.961, 8.34], [6.132, 0.364, 4.176], [3.837, 6.555, 10.007], [3.928, 4.121, 2.165], [8.217, 2.81, 4.834], [0.032, 0.821, 10.631], [9.585, 10.522, 2.616], [8.562, 2.887, 1.15], [10.644, 3.576, 8.738]], "Zr": [[8.376, 9.07, 10.544], [5.99, 2.77, 10.172], [4.975, 9.585, 9.679], [1.31, 8.334, 0.568], [4.267, 8.767, 2.603], [3.363, 9.055, 6.374], [5.142, 5.31, 4.802], [9.03, 6.571, 8.644], [6.85, 4.444, 7.602], [0.455, 3.428, 5.069], [2.189, 6.801, 4.146], [7.418, 7.837, 3.571], [10.156, 8.661, 5.519], [9.851, 5.742, 2.944], [2.641, 1.118, 9.1], [3.885, 1.002, 1.375], [5.292, 0.998, 7.131], [3.037, 4.239, 7.041], [6.73, 8.616, 7.059]]}}, "structure_relaxed_by_dft": {"cubic_cell_side_angstrom": 10.752, "positions_angstrom": {"O": [[4.327, 2.943, 0.61], [6.574, 9.627, 0.043], [0.359, 6.327, 2.104], [5.609, 7.258, 10.123], [9.64, 10.494, 9.739], [1.707, 8.598, 7.739], [4.674, 1.4, 5.061], [4.767, 8.005, 7.575], [7.011, 1.34, 5.639], [6.308, 10.185, 8.11], [10.438, 5.366, 9.616], [8.07, 6.922, 10.653], [7.778, 6.063, 2.387], [7.033, 4.338, 0.305], [5.425, 9.91, 5.747], [3.353, 5.83, 2.935], [1.365, 10.165, 9.648], [5.67, 7.221, 2.24], [10.589, 8.027, 10.122], [5.31, 4.753, 8.942], [5.06, 4.546, 6.19], [1.4, 3.783, 9.935], [10.579, 9.801, 4.053], [0.925, 3.932, 7.137], [4.618, 0.889, 10.015], [6.105, 9.361, 3.313], [3.727, 10.428, 7.978], [2.486, 10.591, 5.716], [9.79, 3.386, 3.718], [2.878, 5.67, 8.313], [6.314, 6.984, 5.083], [9.713, 1.417, 1.482], [2.908, 5.646, 5.469], [7.671, 2.964, 2.715], [5.672, 1.069, 2.48], [3.281, 8.119, 9.759], [3.763, 2.403, 7.889], [2.042, 1.31, 0.294], [3.848, 9.664, 0.788], [3.473, 10.561, 3.161], [8.009, 8.908, 5.391], [2.201, 8.161, 2.264], [1.33, 8.016, 5.274], [10.197, 10.028, 6.93], [0.71, 1.667, 8.718], [2.138, 6.364, 0.094], [9.695, 2.534, 10.116], [4.566, 5.41, 0.654], [5.232, 4.28, 3.279], [7.262, 6.428, 7.553], [7.588, 4.093, 5.379], [8.845, 4.368, 8.077], [7.182, 1.84, 0.022], [0.503, 5.188, 4.474], [1.84, 4.086, 1.745], [3.778, 7.869, 4.5], [8.192, 0.607, 3.635], [8.637, 9.093, 2.018], [0.925, 1.531, 3.982], [3.323, 2.334, 2.828], [0.345, 10.143, 1.255], [10.204, 7.402, 7.382], [9.657, 2.299, 5.975], [2.543, 2.855, 5.443], [8.302, 8.538, 8.581], [9.339, 7.086, 4.2], [6.428, 2.513, 7.982], [9.734, 4.382, 1.213]], "Ta": [[6.514, 6.163, 0.808], [2.726, 1.162, 4.421], [0.781, 5.056, 0.551], [0.061, 9.125, 8.421], [6.12, 0.336, 4.132], [3.9, 6.278, 9.729], [3.782, 4.083, 2.094], [8.297, 2.512, 4.689], [0.135, 0.93, 10.6], [9.704, 10.506, 2.649], [8.356, 2.909, 1.011], [10.625, 3.596, 8.698]], "Zr": [[8.36, 9.051, 10.563], [5.726, 2.891, 9.874], [4.967, 9.421, 9.579], [1.68, 8.512, 0.35], [4.152, 8.656, 2.647], [3.171, 8.824, 6.397], [4.753, 5.804, 4.561], [8.971, 6.504, 8.702], [6.813, 4.464, 7.245], [0.519, 3.224, 5.137], [1.758, 6.695, 3.877], [7.425, 7.784, 3.628], [10.097, 8.515, 5.559], [9.627, 5.353, 3.107], [2.695, 1.097, 9.005], [3.967, 0.961, 1.354], [5.358, 0.923, 7.047], [3.166, 4.247, 6.939], [6.688, 8.466, 6.923]]}}, "run_times": ["melt and quench on the learned potential PET-MAD-S 1.6 (with VASP's single points, to correct its pressure), 6 runs (99 atoms): 3,166 to 7,457 s each on 4 vCPUs (AMD EPYC, Intel Xeon).", "r²SCAN+rVV10 relaxation in VASP, 6 runs (99 atoms): 291 to 1,037 s each on 16 vCPUs (AMD EPYC, Intel Xeon).", "r²SCAN response to a field in VASP, 4 runs (99 atoms): 1,394 to 2,929 s each on 16 vCPUs (AMD EPYC, Intel Xeon).", "r²SCAN+rVV10 force constants in VASP, 4 runs (99 atoms): 542 to 751 s each on 16 vCPUs (AMD EPYC, Intel Xeon).", "r²SCAN+rVV10 elastic constants in VASP, 6 runs (99 atoms): 784 to 1,230 s each on 16 vCPUs (AMD EPYC, Intel Xeon).", "HSE06 levels in VASP, 4 runs (99 atoms): 183 to 416 s each on 16 vCPUs (AMD EPYC, Intel Xeon).", "r²SCAN optical spectrum in VASP, 4 runs (99 atoms): 504 to 885 s each on 16 vCPUs (AMD EPYC, Intel Xeon)."]}